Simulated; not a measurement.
{"formula": "Rb5CoO2Se", "space_group": "P4/mmm", "property": "band gap", "method": {"name": "HSE06, without phonons or spin–orbit coupling", "program": "dft", "known_error": "In our tests on 44 magnetic insulators of 3d metals, HSE06 missed the measured gap, mostly an edge of absorption, by 0.7 eV on average, and was usually too wide."}, "notes": ["Whether the gap is direct is judged in the zone of the magnetic cell, which is twice as large as the crystal's primitive cell and folds its bands.", "The remaining notes are on the crystal's structure and ground state.", "r²SCAN+rVV10 can choose the wrong magnetic order, or give one to a crystal that really has none."], "values": {"band_gap_eV": 2.17, "gap_type": "direct", "least_direct_gap_eV": 2.17}, "structure": {"cell": {"a": 5.531, "c": 8.994}, "sites": [["Rb", "1a", 0, 0, 0], ["Rb", "4i", 0, 0.5, 0.2645], ["Co", "1b", 0, 0, 0.5], ["O", "2g", 0, 0, 0.3072], ["Se", "1c", 0.5, 0.5, 0]], "relaxed_in": "r²SCAN+rVV10", "starting_structure": "a calculated one from the Alexandria database"}, "ground_state": {"method": "r²SCAN+rVV10", "program": "dft", "energy_above_hull_meV_per_atom": 0, "band_gap_eV": 0.65, "magnetic_order": "antiferromagnetic"}, "run_times": {"this_property": ["HSE06 single point with band energies (18 atoms, 16 k-points, bands at 2 k-points, spin-polarised): 41 s on 16 vCPUs (AMD EPYC)."]}}